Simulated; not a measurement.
{"formula": "Y11Pt4Ga9", "space_group": "Cmmm", "property": "electric field gradients and quadrupole couplings", "method": {"name": "r²SCAN", "program": "dft", "known_error": "These runs use's own PAW data, which differ from the ground state's."}, "notes": ["The gradients are for atoms at rest. Vzz is the tensor's principal value of largest size. A coupling is the size of eQVzz/h, for the isotope's tabulated quadrupole moment Q (Stone, IAEA, INDC(NDS)-0833, 2021). A site's number counts its element's sites in the structure's order.", "Spin–orbit coupling is left out, which can move the gradients at and beside Pt. In our tests it moved some heavy elements' by next to nothing, and Bi's in Bi₂Se₃ by over half.", "We haven't compared a gradient at Pt with measurement, so the known error doesn't cover it."], "values": {"sites": {"Y1": {"Vzz_1e21_V_per_m2": 4.33, "asymmetry": 0.62}, "Y2": {"Vzz_1e21_V_per_m2": 7.56, "asymmetry": 0.24}, "Y3": {"Vzz_1e21_V_per_m2": 3.13, "asymmetry": 0.14}, "Y4": {"Vzz_1e21_V_per_m2": 7.4, "asymmetry": 0.2}, "Y5": {"Vzz_1e21_V_per_m2": 5.57, "asymmetry": 0.18}, "Pt": {"Vzz_1e21_V_per_m2": 36.5, "asymmetry": 0.57, "Vzz_axis": "along c"}, "Ga1": {"Vzz_1e21_V_per_m2": 3.15, "asymmetry": 0.13, "isotope": "69Ga", "quadrupole_coupling_size_MHz": 13.0, "highest_NQR_line_MHz": 6.53}, "Ga2": {"Vzz_1e21_V_per_m2": 3.69, "asymmetry": 0.76, "isotope": "69Ga", "quadrupole_coupling_size_MHz": 15.3, "highest_NQR_line_MHz": 8.34}, "Ga3": {"Vzz_1e21_V_per_m2": -3.43, "asymmetry": 0.53, "isotope": "69Ga", "quadrupole_coupling_size_MHz": 14.2, "highest_NQR_line_MHz": 7.41}}}, "structure": {"cell": {"a": 13.936, "b": 20.983, "c": 3.631}, "sites": [["Y", "2a", 0, 0, 0], ["Y", "4g", 0.3022, 0, 0], ["Y", "4i", 0, 0.1663, 0], ["Y", "4i", 0, 0.3714, 0], ["Y", "8p", 0.2376, 0.1727, 0], ["Pt", "8q", 0.1564, 0.3977, 0.5], ["Ga", "2c", 0.5, 0, 0.5], ["Ga", "8q", 0.1019, 0.2656, 0.5], ["Ga", "8q", 0.1429, 0.071, 0.5]], "relaxed_in": "r²SCAN", "starting_structure": "a guess, made by putting other elements into a known structure and scaling its cell"}, "ground_state": {"method": "r²SCAN", "program": "dft", "energy_above_hull_meV_per_atom": 80, "magnetic_order": "none"}, "notes_on_the_results": {"notes": ["By Löwdin's projections in the DFT code, Pt's d orbitals hold 8.97 electrons, and dxy + dx²−y² − (dxz + dyz)/2 − dz² is +0.01, with z along the axis of Vzz. These counts move charge from anions to cations, so they compare only between sites with like neighbours, and to about 0.03 electron. A positive imbalance makes Vzz more positive, but uneven p orbitals, which aren't counted, often outweigh it.", "The gradient at Pt is what is left of large parts that cancel.", "At Y1, Y2, Y3, Y4, Y5, Ga1, Ga2 and Ga3, a coarser mesh of k-points may change the gradient by up to a quarter, or by 0.04 × 10²¹ V/m² where it is small."]}, "run_times": {"this_property": ["r²SCAN single point with electric field gradients (24 atoms, 360 k-points): 36 s on 16 vCPUs (Intel Xeon).", "r²SCAN single point with electric field gradients on a coarser k-mesh as a check (24 atoms, 168 k-points): 2.0 min on 4 vCPUs (Intel Xeon).", "r²SCAN single point (24 atoms, 168 k-points): 62 s on 16 vCPUs (Intel Xeon).", "Together these used 34 vCPU-minutes."]}}